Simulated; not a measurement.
{"formula": "BaNiZn3", "space_group": "Pm-3m", "property": "electric field gradients and quadrupole couplings", "method": {"name": "r²SCAN", "program": "dft", "known_error": "In our tests on 74 crystals, 83 quadrupole couplings of various elements lay typically 10% from the measured ones, and within 25% four times in five, though small ones can be far off."}, "notes": ["The gradients are for atoms at rest. Vzz is the tensor's principal value of largest size. A coupling is the size of eQVzz/h, for the isotope's tabulated quadrupole moment Q (Stone, IAEA, INDC(NDS)-0833, 2021)."], "values": {"sites": {"Ba": {"Vzz_1e21_V_per_m2": 0.0}, "Ni": {"Vzz_1e21_V_per_m2": 0.0}, "Zn": {"Vzz_1e21_V_per_m2": -12.0, "asymmetry": 0.0, "Vzz_axis": "along ⟨100⟩ (towards a neighbouring Ni)", "isotope": "67Zn", "quadrupole_coupling_size_MHz": 35.4, "highest_NQR_line_MHz": 10.6}}}, "structure": {"cell": {"a": 4.723}, "sites": [["Ba", "1a", 0, 0, 0], ["Ni", "1b", 0.5, 0.5, 0.5], ["Zn", "3c", 0, 0.5, 0.5]], "relaxed_in": "r²SCAN", "starting_structure": "a calculated one from the Alexandria database"}, "ground_state": {"method": "r²SCAN", "program": "dft", "energy_above_hull_meV_per_atom": 35, "magnetic_order": "none"}, "notes_on_the_results": {"notes": ["Among the atoms of Zn, Vzz lies along 3 different directions."]}, "run_times": {"this_property": ["r²SCAN single point with electric field gradients, 2 runs (5 atoms): 9 s (2,048 k-points) and 16 s (3,456 k-points) on 4 vCPUs (AMD EPYC)."]}}